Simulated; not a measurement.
{"formula": "Sr2NiTeO6", "space_group": "C2/m", "property": "vacancy", "of": {"defect": "O vacancy", "site": ["O", "4i", 0.2595, 0, 0.2026], "charge": 0}, "method": {"name": "r²SCAN+U (U = 2.4 eV on Ni) supercell, relaxed in a fixed cell", "program": "dft", "known_error": ""}, "notes": ["It is in an antiferromagnetic supercell of 80 atoms that repeats every 11.2 Å.", "With a U, the energy of elemental O has a shift that is fitted to measured formation enthalpies.", "In the compound the chemical potential of O is at most its element's, and wherever it is lower, the vacancy costs less by as much.", "Only the neutral defect was calculated, though in a crystal with a gap a charged one may cost less.", "An element's sites are numbered in the order in which the structure lists them.", "The values leave out spin–orbit coupling.", "The remaining notes are on the crystal's structure and ground state.", "In our tests on oxides of divalent Mn or Ni, the gap in r²SCAN with a U was mostly too narrow, by up to 1.8 eV.", "r²SCAN+U can choose the wrong magnetic order, or give one to a crystal that really has none."], "caution": "Some of these results are doubtful; see the notes after them.", "structure": {"cell": {"a": 9.681, "b": 5.584, "c": 5.649, "beta": 125.54}, "sites": [["Sr", "4i", 0.2503, 0, 0.7475], ["Ni", "2a", 0, 0, 0], ["Te", "2d", 0, 0.5, 0.5], ["O", "4i", 0.2595, 0, 0.2026], ["O", "8j", 0.0302, 0.2581, 0.2915]], "relaxed_in": "r²SCAN+U (U = 2.4 eV on Ni)", "starting_structure": "a calculated one from the Materials Project"}, "values": {"formation_energy_with_its_atom_put_in_its_element_eV": 3.63, "element_as": "O₂'s fitted energy", "change_of_net_moment_muB": 0.0}, "ground_state": {"method": "r²SCAN+U", "program": "dft", "energy_above_hull_meV_per_atom": 0, "magnetic_order": "antiferromagnetic"}, "notes_on_the_results": {"notes": ["Of the sites that DFT relaxed, the cheapest is O1.", "Relaxing moves the nearest atoms: 1 Te by 0.15 Å inwards; 1 Ni by 0.10 Å outwards.", "The crystal's gap in r²SCAN+U is 2.96 eV, and the vacancy leaves 2.0 electrons in it, about 1.1 eV above the valence band.", "Taken as a simple anion's, the vacancy frees two electrons. A U can hold them on single atoms, so relaxations were started with them on chosen atoms, and with none chosen. In the lowest, no single atom with a U takes up much of them. Every start ended in that state. Other placements may be lower.", "The vacancy is set against the supercell relaxed without it, which lies 0.02 eV under the undistorted crystal. A learned potential (PET-OMat) gave DFT its first guesses. It finds the crystal itself ready to distort, as DFT does, so it didn't look for other minima, and one may be lower. Also relaxed: O2, 0.01 eV higher (its largest move is O's 0.22 Å and its highest filled level lies about 1.2 eV above the valence band); another O2, 0.02 eV higher (its largest move is O's 0.23 Å and its highest filled level lies about 1.1 eV above the valence band)."]}, "run_times": {"this_property": ["The learned potential PET-OMat, relaxations of a supercell with a vacancy (79 atoms, 3 defect positions): 64 s on 16 vCPUs (AMD EPYC).", "r²SCAN+U relaxation in a fixed cell, 10 runs (9 k-points, spin-polarised): from 1.7 min (79 atoms, 8 steps) to 4.8 min (79 atoms, 7 steps) on 16 vCPUs, summing to 26 min.", "r²SCAN+U single point, 6 runs (spin-polarised): from 8 s (20 atoms, 36 k-points) to 2.6 min (79 atoms, 16 k-points) on 16 vCPUs (Intel Xeon), summing to 8.6 min.", "Together these used 9.5 vCPU-hours.", "Its runs, timed or not, include those on the perfect crystal, but not any shared ones behind its element's energy."]}}